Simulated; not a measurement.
{"formula": "ScAg7", "space_group": "Fm-3m", "property": "Bader charges", "method": {"name": "r²SCAN, with Bader's analysis of the density", "program": "our DFT code", "known_error": "In our tests on over 100 crystals, our DFT code's and VASP's mean charges of an element differed by 0.01 e in the median, and by about 0.3 e at most, in perchlorates, where our DFT code's match a calculation with all the electrons."}, "notes": ["Sites are numbered by element in the order of the structure's list, and are given only where an element's atoms differ by 0.05 e or more.", "A Bader charge is not an oxidation state: in a salt it's usually smaller, and in an alloy it also counts how the atoms share the space.", "Our own script averages the atoms' charges, and gives any maximum of the density on a bond between two like atoms of a non-metal or metalloid to those atoms.", "Electrons between the atoms, as in an electride, count as an atom's unless the density has a maximum there."], "values": {"mean_charges_e": {"Sc": 1.57, "Ag": -0.22}, "charges_of_unlike_sites_e": {"Ag1": 0.03, "Ag2": -0.27}, "mean_basin_volumes_Å3": {"Sc": 11.5, "Ag": 18.7}}, "structure": {"cell": {"a": 8.289}, "sites": [["Sc", "4a", 0, 0, 0], ["Ag", "4b", 0.5, 0.5, 0.5], ["Ag", "24d", 0, 0.25, 0.25]], "relaxed_in": "r²SCAN", "starting_structure": "a calculated one from the Alexandria database"}, "ground_state": {"method": "r²SCAN", "program": "our DFT code", "energy_above_hull_meV_per_atom": 107, "magnetic_order": "none"}, "run_times": {"this_property": ["Our DFT code, r²SCAN single point with Bader charges (8 atoms, 9×9×9 k-mesh): 32 s on 4 vCPUs (Intel Xeon)."]}}